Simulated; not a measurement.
{"step": "TiCp2* → Ti(cyclo[CCHCHCHCH])(Cp)* + H*", "abbreviations": {"Cp": "cyclopentadienyl, C5H5"}, "face": "Al₃Ti(110)", "about": "Part of a network of reactions for the thermal atomic layer deposition of Al3Ti on itself. The slab was cut from the crystal at rev-vdW-DF2's lattice (a = 3.833, c = 8.610 Å), and is 8.1 Å thick, with its lowest 57% of atoms held and Al outermost. In rev-vdW-DF2 it had the lowest surface energy of 23 endings of 9 low-index faces that aren't polar, each in its smallest cell, at chemical potentials midway between those of the film's equilibria with its two neighbouring solids. In rev-vdW-DF2's tests of this slab with Cl, CO and an adatom, a finer k-mesh than the energies' moved an energy of adsorption by up to 0.03 eV (1.9%), a wider cell (where the site was the same) by 0.007 eV (0.5%), and more held layers by 0.07 eV (4.5%), where the percentages are of those energies' mean size.", "method": "Plane-wave PAW DFT in our DFT code. rev-vdW-DF2 made the structures and vibrations, from starts that learned potentials proposed, and r²SCAN+rVV10, optB88-vdW and RPBE are single points on those structures. optB88-vdW is close kin to rev-vdW-DF2, so their agreement shows little, and RPBE has no dispersion, so it binds large fragments too weakly. A star marks what is adsorbed. Each fragment is alone in its cell on a clean face, where a film that grows is crowded and rough. Energies are electronic, with no zero-point energy unless they say so. The slab is Al88Ti24, with its lowest 64 atoms held, in a cell of 1.87 nm² by 27.5 Å, with a dipole correction. Its k-mesh is 2×2 shifted for structures and 2×2 shifted for energies, which are extrapolated from a Gaussian smearing of 0.2 eV. Each energy had a search for lower electronic states. rev-vdW-DF2's also tested for a magnet, and the other methods have spin only where it found one. Wavenumbers are with the slab held still, so by the reduced mass the stretch of a bond to one of its atoms is too low, by up to about half where that atom is much the lighter. Reactants and products are each at their lowest found, and apart, from runs that aren't among those timed here. Atoms count as bonded within 1.22 times the sum of their covalent radii plus 0.1 Å, and hollows of different stacking aren't told apart.", "search": "The learned potential PET-MAD began 18 scans and 40 guesses with the bonds half made, and refined the lowest, which it also tried at 24 other places. Another learned potential climbed from 32 copies of the lowest tops. DFT tried 3 of the lowest paths, and a lower one may exist. Moves between sites and conformers are taken to be faster than the step. One calculator jumped between all these structures, which is the likely cause of any warning on its trajectory's energy.", "known_errors": ["Against 15 barriers of small molecules on Ru, Rh, Ir and NiAl, derived from measurements (three are those of functionals that match molecular beams, one of them RPBE), the mean absolute error was 0.41 eV (46% of the mean size) in rev-vdW-DF2, 0.50 (55%) in r²SCAN+rVV10, 0.35 (39%) in optB88-vdW and 0.16 (18%) in RPBE. On average rev-vdW-DF2 put the 7 from the gas 0.56 eV (77%) too low, the 5 splittings on the surface 0.29 eV (31%) too low and the 3 recombinations 0.28 eV (22%) too high. In rev-vdW-DF2, 29 differences between them of over 0.2 eV (0.87 on average) were 58% off, and 86% had the right sign. So rev-vdW-DF2 missed our pass mark (0.2 eV and 25%, with differences under 50% off and 85% right in sign). RPBE met it. Trends between faces are barely tested. No measured case had a halogen, a precursor or a large ligand, or was on Mo or a silicide.", "In all 26 whole reactions that were checked against tabulated enthalpies (of metal halides, carbonyls and RuO₄), all four methods put the way from the gaseous precursor to the film too far uphill, by a mean 1.6 to 1.9 eV a molecule (47% to 57% of the mean size). Their spread doesn't show this error, and how it's shared among the steps is unknown.", "A random 162 steps were searched again on PET-MAD alone, about three times as hard and from another seed. In rev-vdW-DF2 its top was over 0.1 eV lower (about 14% of a typical barrier) in 24, and that much higher in 11. Only 10 of the lower ones were converged saddles that lead to the products, and those were at most 0.5 eV lower.", "As a test of the program alone, VASP made r²SCAN+rVV10 single points on the same structures for 1099 steps of smaller fragments without spin. Its barriers differed from our DFT code's by a mean 0.004 eV (0.6% of their mean size), and by at most 0.03."], "outcome": "The top is a saddle that was converged on DFT's forces, with a negative curvature along its mode. DFT relaxations from its two sides gave the structures before and after it. Those could stop at 0.05 eV/Å, so either may be a shelf and no true minimum.", "top_above_the_reactants_eV": {"rev-vdW-DF2": 0.7, "r²SCAN+rVV10": 0.79, "optB88-vdW": 0.77, "RPBE": 0.92, "range": "0.22 eV, 28% of their mean size (0.09 eV without RPBE)"}, "reaction_energy_eV": {"rev-vdW-DF2": -0.3, "r²SCAN+rVV10": -0.37, "optB88-vdW": -0.33, "RPBE": -0.23, "range": "0.14 eV, 46% of their mean size (0.07 eV without RPBE)", "signs": "agree"}, "rates": {"about": "By transition-state theory, at kT/h over the highest in free energy of the top and the two sides, with no tunnelling, diffusion or count of equivalent paths. Where two fragments meet, a constant is per site, and is to be multiplied by both coverages. The adsorbate's atoms vibrate harmonically on a rigid slab, with imaginary modes and those under 50 cm⁻¹ raised to that, which understates the entropy of what is loosely bound.", "°C": [200, 300, 400], "forward": {"rev-vdW-DF2_zero_point_change_to_the_top_eV": -0.16, "rev-vdW-DF2_prefactor_over_the_top_at_300_°C_per_s": "2.7e+12", "log10_rate_constant_per_s": {"rev-vdW-DF2": [6.6, 7.7, 8.4], "r²SCAN+rVV10": [5.7, 6.9, 7.8], "optB88-vdW": [5.9, 7.1, 7.9], "RPBE": [4.3, 5.8, 6.8], "range": [2.3, 1.9, 1.6], "range_without_RPBE": [0.9, 0.8, 0.6]}}, "backward": {"rev-vdW-DF2_zero_point_change_to_the_top_eV": -0.04, "rev-vdW-DF2_prefactor_over_the_top_at_300_°C_per_s": "5.0e+12", "log10_rate_constant_per_s": {"rev-vdW-DF2": [2.5, 4.3, 5.6], "r²SCAN+rVV10": [0.8, 2.9, 4.4], "optB88-vdW": [1.3, 3.4, 4.8], "RPBE": [0.9, 3.0, 4.4], "range": [1.7, 1.4, 1.2], "range_without_RPBE": [1.7, 1.4, 1.2]}}}, "in_rev-vdW-DF2": {"apart": {"TiCp2*": "Ti to 5 Al; C to 1 Al (×2)", "Ti(cyclo[CCHCHCHCH])(Cp)*": "Ti to 4 Al and 1 Ti; C to 1 Al (×2)", "H*": "H to 2 Al and 1 Ti"}, "along_the_path": {"before": {"eV_against_the_top_on_the_structures_mesh": -0.66, "parting_C18–H19_Å": 1.08, "bonded": "Ti to 2 Al"}, "top": {"eV_against_the_top_on_the_structures_mesh": 0.0, "parting_C18–H19_Å": 1.36, "bonded": "Ti to 2 Al; C to 1 Al and 1 Ti; H to 1 Al and 1 Ti"}, "after": {"eV_against_the_top_on_the_structures_mesh": -1.28, "parting_C18–H19_Å": 2.91, "bonded": "Ti to 2 Al; C to 2 Al and 1 Ti; H to 1 Al; C to 1 Al"}}, "at_the_top": {"bonds_to_the_slab_Å": {"Ti1–Al(s)": [2.81, 2.85], "C18–Al(s)": [2.32], "C18–Ti(s)": [2.43], "H19–Ti(s)": [1.9], "H19–Al(s)": [2.01]}, "own_bonds_Å": {"Ti1–C2": 2.35, "Ti1–C4": 2.36, "C2–C4": 1.43, "Ti1–C6": 2.36, "C4–C6": 1.43, "Ti1–C8": 2.34, "C6–C8": 1.42, "Ti1–C10": 2.36, "C2–C10": 1.42, "C8–C10": 1.42, "Ti1–C12": 2.35, "Ti1–C14": 2.38, "C12–C14": 1.42, "Ti1–C16": 2.32, "C14–C16": 1.41, "Ti1–C18": 2.3, "C16–C18": 1.48, "Ti1–H19": 2.03, "C18–H19": 1.36, "Ti1–C20": 2.29, "C12–C20": 1.42, "C18–C20": 1.48}, "bader_charge_e": -0.86, "bader_charges_e": {"Ti1": 1.27, "C2": -0.15, "C4": -0.17, "C6": -0.17, "C8": -0.15, "C10": -0.12, "C12": -0.13, "C14": -0.11, "C16": -0.24, "C18": -0.7, "C20": -0.28}, "work_function_eV": {"clean": 4.31, "with_it": 3.73}, "d_band_centre_of_the_bonded_atoms_when_clean_eV": 1.23, "moment_of_the_cell_μB": 0.17, "largest_move_of_a_slab_atom_Å": 0.21, "wavenumbers_cm-1": "465i 42 50 63 69 101 132 146 171 194 258 286 354 356 370 436 548 589 593 594 647 678 713 776 781 789 799 802 816 819 829 856 869 882 926 994 999 1016 1045 1050 1052 1071 1093 1112 1241 1243 1301 1345 1357 1380 1384 1412 1418 1441 3086 3088 3108 3117 3126 3129 3135 3140 3148", "structure_Å": "Ti1 0.00 0.00 2.36; C2 -1.77 -0.33 3.87; H3 -2.47 0.47 4.08; C4 -1.90 -1.31 2.85; H5 -2.76 -1.43 2.19; C6 -0.76 -2.17 2.91; H7 -0.60 -3.06 2.30; C8 0.07 -1.71 3.96; H9 1.02 -2.14 4.26; C10 -0.57 -0.59 4.57; H11 -0.18 -0.02 5.41; C12 1.85 1.06 3.36; H13 2.38 0.62 4.20; C14 0.77 1.97 3.45; H15 0.32 2.36 4.37; C16 0.33 2.28 2.15; H17 -0.56 2.87 1.89; C18 1.17 1.57 1.16; H19 0.19 0.85 0.54; C20 2.11 0.80 2.00; H21 2.83 0.08 1.63; Al(s) -1.62 0.12 0.08; Al(s) 0.69 -1.68 0.16; Ti(s) 0.94 1.02 -1.20; Al(s) 1.21 3.55 -0.05"}}, "notes": ["Whatever has over nine atoms other than H is in a wider cell than the rest. Each energy is taken against its own cell's clean slab."], "run_times": ["a search for a fragment's poses with the learned potential PET-MAD (133 atoms): 1,039 s on 16 vCPUs (AMD EPYC).", "a search for a step's saddles with the learned potential PET-MAD (133 atoms): 1,953 s on 16 vCPUs (AMD EPYC).", "rev-vdW-DF2 search for a saddle and its ends in our DFT code, with the learned potential PET-MAD choosing the steps, 2 runs (133 atoms): 2,960 to 8,023 s each on 16 vCPUs (AMD EPYC, Intel Xeon).", "rev-vdW-DF2 relaxation of a slab in our DFT code (112 atoms): 39 s on 16 vCPUs (AMD EPYC).", "rev-vdW-DF2 single point on a slab in our DFT code, with a search for lower electronic states, 3 runs (112 to 133 atoms): 21 to 320 s each on 16 vCPUs (AMD EPYC).", "r²SCAN+rVV10 single point on a slab in our DFT code, with a search for lower electronic states, 2 runs (112 to 133 atoms): 121 to 1,209 s each on 16 vCPUs (AMD EPYC).", "optB88-vdW single point on a slab in our DFT code, with a search for lower electronic states, 2 runs (112 to 133 atoms): 41 to 781 s each on 16 vCPUs (AMD EPYC, Intel Xeon).", "RPBE single point on a slab in our DFT code, with a search for lower electronic states, 2 runs (112 to 133 atoms): 27 to 178 s each on 16 vCPUs (AMD EPYC).", "searches for saddles and their ends with a learned potential, and not DFT (133 atoms): 20 s on one shared H100.", "rev-vdW-DF2 force constants of an adsorbate by finite differences in our DFT code, 4 runs (133 atoms): 1,367 to 2,715 s each on 16 vCPUs (AMD EPYC, Intel Xeon)."]}